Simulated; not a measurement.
{"formula": "OsTe2", "space_group": "Pa-3", "property": "an insulator's quasiparticle gap, with spin–orbit coupling", "method": {"name": "G₀W₀ with spin–orbit coupling, starting from the crystal as relaxed in HSE06", "program": "dft", "in_general": "One step of many-body perturbation theory corrects the band edges, usually r²SCAN's. With elements beyond Ni, each then moves as spin–orbit coupling moves it in r²SCAN. Excitons and phonons are left out. On 23 heavy-atom crystals it missed measured gaps by 0.2 eV on average and 0.9 at worst, mostly too wide. Beyond those, CsF's was 0.8 too narrow. Copper's filled d levels make gaps about 1 eV too narrow, probably partly because our basis is incomplete. The DFT code calculates the quasiparticle levels, and r²SCAN's with and without the coupling. Our own scripts extrapolate the first in plane waves and k-points, interpolate them onto the crystal's denser bands, and add the coupling's effect.", "caveats": ["Those differ slightly, which adds to the error of any difference between the runs, and can by itself fail a check."]}, "structure": {"cell": {"a": 6.398}, "sites": [["Os", "4a", 0, 0, 0], ["Te", "8c", 0.374, 0.374, 0.374]], "relaxed_in": "HSE06", "starting_structure": "a measured one from the Crystallography Open Database"}, "values": {"band_gap_by_G₀W₀_plus_r²SCAN's_shift_by_spin–orbit_coupling_in_eV": null, "least_direct_gap_by_G₀W₀_plus_r²SCAN's_shift_by_spin–orbit_coupling_in_eV": null, "excess_of_the_least_direct_gap_over_the_band_gap_by_G₀W₀_plus_r²SCAN's_shift_by_spin–orbit_coupling_in_eV": null}, "notes_on_the_results": {"notes": ["G₀W₀ from r²SCAN: no result. It moves a filled level above an empty one. Either r²SCAN has the bands at the gap in the wrong order, or our one step of GW wrongly closes a narrow gap, as its incomplete basis wrongly narrows r²SCAN's in pyrite. It counts as no value, but on 64 k-points and with nothing extrapolated, the start's gap was 0.15 eV, and G₀W₀'s was −0.06."]}, "run_times": {"this_calculation": ["G₀W₀@r²SCAN quasiparticle energies with their ground state, 2 runs (12 atoms, 691 bands, 100 eV screening cutoff): 4.6 min (32 k-points) and 18 min (4×4×4 k-mesh) on 16 vCPUs (Intel Xeon).", "G₀W₀@r²SCAN quasiparticle energies with their ground state, 3 runs (12 atoms, 4 k-points): from 57 s (691 bands, 100 eV screening cutoff) to 6.6 min (1,356 bands, 165 eV screening cutoff) on 4 vCPUs (AMD EPYC), summing to 9.5 min.", "G₀W₀@r²SCAN quasiparticle energies with their ground state (12 atoms, 4 k-points, 2,589 bands, 260 eV screening cutoff): 41 s on 16 vCPUs (AMD EPYC).", "Together these used 6.9 vCPU-hours."]}}